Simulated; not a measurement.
{"formula": "BaPdO3", "space_group": "C2/m", "property": "elastic stiffness", "method": {"name": "r²SCAN, from the stresses under strains of about 1% with the atoms relaxed, at 0 K", "program": "dft", "known_error": "In our tests of r²SCAN on semiconductors and insulators without moments, the bulk modulus was typically 6% from the measured one (167 crystals), and the shear modulus 4%, mostly too high (57)."}, "notes": ["The constants are the independent ones, in Voigt's notation, with x along a and y in the plane of a and b.", "The first three moduli are a polycrystal's, as Hill's means of Reuss's and Voigt's bounds, and they give the sound speeds and the Debye temperature. The hydrostatic bulk modulus is a single crystal's, in the limit of zero pressure. The minimum conductivity is Cahill's estimate of what vibrations alone would carry in the same solid fully disordered, at high temperature, and isn't the crystal's.", "An elastically stable crystal can still have unstable vibrations.", "The remaining notes are on the crystal's structure and ground state.", "In our tests on compounds of Rh, Ir, Pd, Pt or Au with oxygen or a halogen, the gap in r²SCAN was typically 30 to 50% narrower than HSE06's, which may itself be too wide."], "caution": "Some of these results are doubtful; see the notes after them.", "values": {"bulk_modulus_GPa": 83.4, "shear_modulus_GPa": 27.7, "young_modulus_GPa": 74.8, "poisson_ratio": 0.35, "elastically_stable": true, "elastic_constants_GPa": {"C11": 127, "C12": 48.9, "C13": 47.7, "C22": 140, "C23": 45.3, "C33": 245, "C44": 6.5, "C55": 22.6, "C66": 36.8, "C15": 17.3, "C25": 6.2, "C35": -1.0, "C46": 4.5}, "density_g_per_cm3": 6.49, "hydrostatic_bulk_modulus_GPa": 78.4, "bulk_modulus_bounds_GPa": [78.4, 88.4], "shear_modulus_bounds_GPa": [17.5, 37.9], "universal_anisotropy_index": 6.0, "bulk_over_shear_modulus": 3.01, "young_moduli_along_x_y_z_GPa": [94.7, 118, 219], "linear_compressibilities_along_x_y_z_per_TPa": [6.14, 4.62, 2.01], "longitudinal_sound_speed_km_per_s": 4.31, "transverse_sound_speed_km_per_s": 2.07, "mean_sound_speed_km_per_s": 2.32, "debye_temperature_K": 281, "minimum_lattice_thermal_conductivity_W_per_m_K": 0.77}, "structure": {"cell": {"a": 10.012, "b": 5.702, "c": 5.316, "beta": 100.14}, "sites": [["Ba", "4i", 0.3321, 0, 0.2619], ["Pd", "2a", 0, 0, 0], ["Pd", "2c", 0, 0, 0.5], ["O", "4i", 0.1537, 0, 0.8029], ["O", "8j", 0.0774, 0.2297, 0.2778]], "relaxed_in": "r²SCAN", "starting_structure": "a calculated one from the Open Quantum Materials Database"}, "ground_state": {"method": "r²SCAN", "program": "dft", "energy_above_hull_meV_per_atom": 16, "magnetic_order": "none"}, "notes_on_the_results": {"notes": ["The crystal is so anisotropic that its polycrystal's shear modulus, and what follows from that, is only a rough guide.", "The remaining notes are on the crystal's structure and ground state.", "The crystal lies 16 meV per atom above another structure of this formula, one built by analogy with a form of BaMnO₃, in space group P6_3cm."]}, "run_times": {"this_property": ["r²SCAN relaxation in a fixed cell for the elastic constants, 9 runs (10 atoms, 135 k-points): from 7 s (3 steps) to 14 s (4 steps) on 16 vCPUs (AMD EPYC), summing to 97 s."]}}